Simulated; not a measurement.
{"formula": "Sc5S6", "space_group": "C2/m", "property": "electric field gradients and quadrupole couplings", "method": {"name": "r²SCAN", "program": "dft", "known_error": "In our tests on 74 crystals, 83 quadrupole couplings of various elements lay typically 10% from the measured ones, and within 25% four times in five, though small ones can be far off."}, "notes": ["The gradients are for atoms at rest. Vzz is the tensor's principal value of largest size. A coupling is the size of eQVzz/h, for the isotope's tabulated quadrupole moment Q (Stone, IAEA, INDC(NDS)-0833, 2021). A site's number counts its element's sites in the structure's order."], "caution": "Some of these results are doubtful; see the notes after them.", "structure": {"cell": {"a": 6.364, "b": 11.001, "c": 6.349, "beta": 109.54}, "sites": [["Sc", "2a", 0, 0, 0], ["Sc", "4g", 0, 0.3371, 0], ["Sc", "4h", 0, 0.1655, 0.5], ["S", "4i", 0.2494, 0, 0.7471], ["S", "8j", 0.2488, 0.1674, 0.2485]], "relaxed_in": "r²SCAN", "starting_structure": "a calculated one from the Alexandria database"}, "values": {"sites": {"Sc1": {"Vzz_1e21_V_per_m2": -1.47, "asymmetry": 0.34, "Vzz_axis": "towards a neighbouring S", "isotope": "45Sc", "quadrupole_coupling_size_MHz": 7.8, "highest_NQR_line_MHz": 1.65}, "Sc2": {"Vzz_1e21_V_per_m2": 1.07, "asymmetry": 0.13, "Vzz_axis": "towards a neighbouring S", "isotope": "45Sc", "quadrupole_coupling_size_MHz": 5.69, "highest_NQR_line_MHz": 1.22}, "Sc3": {"Vzz_1e21_V_per_m2": 0.38, "asymmetry": 0.52, "Vzz_axis": "at 70° to its shortest bond (to S)", "isotope": "45Sc", "quadrupole_coupling_size_MHz": 2.04, "highest_NQR_line_MHz": 0.424}, "S1": {"Vzz_1e21_V_per_m2": -1.07, "asymmetry": 0.12, "isotope": "33S", "quadrupole_coupling_size_MHz": 1.8, "highest_NQR_line_MHz": 0.903}, "S2": {"Vzz_1e21_V_per_m2": -1.68, "asymmetry": 0.05, "isotope": "33S", "quadrupole_coupling_size_MHz": 2.82, "highest_NQR_line_MHz": 1.41}}}, "ground_state": {"method": "r²SCAN", "program": "dft", "energy_above_hull_meV_per_atom": 0, "magnetic_order": "none"}, "notes_on_the_results": {"notes": ["At Sc3, a coarser mesh of k-points changes the gradient by 5%.", "At S1 and S2, a coarser mesh of k-points may change the gradient by up to a quarter, or by 0.04 × 10²¹ V/m² where it is small."]}, "run_times": {"this_property": ["r²SCAN single point with electric field gradients, 2 runs (11 atoms): 8 s (8×8×8 k-mesh) and 12 s (10×10×10 k-mesh) on 16 vCPUs (AMD EPYC)."]}}